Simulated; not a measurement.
{"fragment": "Mo((CH3)3CN)(N(CH3)2)2", "formula": "MoC8H21N3", "face": "Mo₅Si₃(110)", "about": "Part of a network of reactions for the thermal atomic layer deposition of Mo5Si3 on itself. The slab was cut from the crystal at rev-vdW-DF2's lattice (a = 9.661, c = 4.905 Å), and is 6.8 Å thick, with its lowest 39% of atoms held and Si outermost. In rev-vdW-DF2 it had the lowest surface energy of 18 endings of 3 low-index faces that aren't polar, each in its smallest cell, at chemical potentials midway between those of the film's equilibria with its two neighbouring solids. In rev-vdW-DF2's tests of this slab with Cl, CO and an adatom, a finer k-mesh than the energies' moved an energy of adsorption by up to 0.01 eV (0.7%), a wider cell (where the site was the same) by 0.010 eV (0.5%), and more held layers by 0.11 eV (5.8%), where the percentages are of those energies' mean size.", "method": "Plane-wave PAW DFT. rev-vdW-DF2 made the structures and vibrations, from starts that learned potentials proposed, and r²SCAN+rVV10, optB88-vdW and RPBE are single points on those structures. optB88-vdW is close kin to rev-vdW-DF2, so their agreement shows little, and RPBE has no dispersion, so it binds large fragments too weakly. A star marks what is adsorbed. Each fragment is alone in its cell on a clean face, where a film that grows is crowded and rough. Energies are electronic, with no zero-point energy unless they say so. The slab is Mo50Si40, with its lowest 35 atoms held, in a cell of 1.68 nm² by 27.5 Å, with a dipole correction. Its k-mesh is 2×2 shifted for structures and 3×3 shifted for energies, which are extrapolated from a Gaussian smearing of 0.2 eV. Each energy had a search for lower electronic states. rev-vdW-DF2's also tested for a magnet, and the other methods have spin only where it found one. Free molecules and solids were relaxed in rev-vdW-DF2 too, in cells and meshes of their own, and each method has one cutoff for them and the slab. Atoms count as bonded within 1.22 times the sum of their covalent radii plus 0.1 Å, and hollows of different stacking aren't told apart. Wavenumbers are with the slab held still, so by the reduced mass the stretch of a bond to one of its atoms is too low, by up to about half where that atom is much the lighter.", "search": "The learned potential PET-MAD relaxed 112 starts, which were made by docking it at random sites. It then tried 96 changes to the lowest. Another learned potential relaxed 144 more starts. DFT relaxed 4 of the proposed structures.", "known_errors": ["Against 9 binding energies of H, O and small molecules on Ru, Rh and Ir, derived from measurements, the mean absolute error was 0.33 eV (29% of the mean size) in rev-vdW-DF2, 0.49 (43%) in r²SCAN+rVV10, 0.33 (29%) in optB88-vdW and 0.29 (25%) in RPBE. In rev-vdW-DF2, all of them were too strong. RPBE's error is mostly that of NH₃ and two alkanes, which it binds too weakly or not at all. In rev-vdW-DF2, 7 differences between them of over 0.2 eV (0.61 on average) were 25% off, and 100% had the right sign. So rev-vdW-DF2 missed our pass mark (0.2 eV and 25%, with differences under 50% off and 85% right in sign). Trends between faces are barely tested. No measured case had a halogen, a precursor or a large ligand, or was on Mo or a compound.", "In all 26 whole reactions that were checked against tabulated enthalpies (of metal halides, carbonyls and RuO₄), all four methods put the way from the gaseous precursor to the film too far uphill, by a mean 1.6 to 1.9 eV a molecule (47% to 57% of the mean size). Their spread doesn't show this error, and how it's shared among the steps is unknown.", "A random 75 early fragments were searched again, about three times as hard and from another seed. In rev-vdW-DF2 that found a state over 0.1 eV lower (3% of a mean formation energy) in 6 of them, by at most 0.8 eV. The larger ones among them had had about 50 to 65 starts on PET-MAD, where later ones have 112."], "first_starts_that_became_something_else_on_PET-MAD": {"Mo((CH3)3CN)(N(CH3)2)* + N(CH3)2*": 9, "Mo(N(CH3)2)2* + (CH3)3CN*": 1}, "formation_energy_eV": {"reaction": "Mo(solid) + 8 CH4(g) + 3 NH3(g) → Mo((CH3)3CN)(N(CH3)2)2* + 10 H2(g)", "rev-vdW-DF2": 5.15, "r²SCAN+rVV10": 5.9, "optB88-vdW": 4.86, "RPBE": 9.41, "range": "4.55 eV, 72% of their mean size (1.04 eV without RPBE)", "signs": "agree"}, "in_rev-vdW-DF2": {"bonded": "Mo to 3 Mo and 3 Si; N to 2 Mo; N to 1 Si", "bonds_to_the_slab_Å": {"Mo1–Si(s)": [2.45, 2.58, 2.77], "Mo1–Mo(s)": [2.92, 3.26, 3.47], "N15–Mo(s)": [2.12, 2.18], "N20–Si(s)": [1.86]}, "own_bonds_Å": {"C2–C6": 1.54, "C6–C7": 1.53, "C6–C11": 1.54, "Mo1–N15": 2.15, "C6–N15": 1.52, "Mo1–N20": 2.45, "C16–N20": 1.48, "N20–C21": 1.48, "Mo1–N29": 2.01, "C25–N29": 1.45, "N29–C30": 1.45}, "bader_charge_e": -0.84, "bader_charges_e": {"Mo1": 1.05, "C2": 0.0, "C6": 0.31, "C7": -0.0, "C11": 0.02, "N15": -1.14, "C16": 0.29, "N20": -1.32, "C21": 0.3, "C25": 0.31, "N29": -1.03, "C30": 0.34}, "work_function_eV": {"clean": 4.94, "with_it": 3.86}, "d_band_centre_of_the_bonded_atoms_when_clean_eV": -0.34, "largest_move_of_a_slab_atom_Å": 0.3, "poses_and_their_eV_above_it_on_the_structures_mesh": [["Mo to 3 Mo and 3 Si; N to 2 Mo; N to 1 Si", 0.0], ["Mo to 3 Mo and 3 Si; N to 1 Mo (×2)", 0.39], ["Mo to 3 Mo and 3 Si; H to 1 Mo; N to 1 Mo; N to 1 Si", 0.48]], "structure_Å": "Mo1 0.00 0.00 1.03; C2 -1.91 -1.31 2.95; H3 -0.86 -0.98 3.02; H4 -2.27 -1.42 3.99; H5 -1.91 -2.30 2.47; C6 -2.81 -0.33 2.18; C7 -4.17 -1.00 2.04; H8 -4.56 -1.23 3.04; H9 -4.11 -1.95 1.49; H10 -4.91 -0.34 1.55; C11 -3.03 0.96 3.00; H12 -2.10 1.51 3.14; H13 -3.45 0.70 3.98; H14 -3.74 1.61 2.48; N15 -2.15 0.03 0.86; C16 3.00 0.02 2.65; H17 4.04 -0.33 2.57; H18 2.94 1.03 2.22; H19 2.74 0.06 3.71; N20 2.08 -0.90 1.93; C21 2.00 -2.14 2.75; H22 1.41 -2.91 2.24; H23 1.55 -1.92 3.72; H24 3.02 -2.55 2.92; C25 -0.14 2.72 2.41; H26 -0.63 3.14 3.31; H27 -0.81 2.89 1.55; H28 0.79 3.29 2.23; N29 0.15 1.30 2.56; C30 0.43 1.01 3.95; H31 1.27 1.64 4.33; H32 -0.45 1.24 4.58; H33 0.68 -0.04 4.11; Mo(s) 0.80 -0.84 -2.01; Si(s) -0.20 1.38 -0.98; Mo(s) 2.48 1.28 -1.02; Mo(s) -1.88 -1.15 -0.88; Si(s) 0.24 -2.36 0.01; Si(s) 2.36 -1.12 0.11; Mo(s) -3.05 1.20 -0.75"}, "run_times": ["a search for a fragment's poses with the learned potential PET-MAD (123 atoms): 1,480 s on 16 vCPUs (AMD EPYC).", "relaxations with a learned potential, and not DFT (123 atoms): 35 s on one shared H100.", "rev-vdW-DF2 relaxation of a slab, 5 runs (90 to 123 atoms): 49 to 732 s each on 16 vCPUs (AMD EPYC, Intel Xeon).", "rev-vdW-DF2 single point on a slab, with a search for lower electronic states, 3 runs (90 to 123 atoms): 149 to 1,218 s each on 16 vCPUs (AMD EPYC, Intel Xeon).", "r²SCAN+rVV10 single point on a slab, with a search for lower electronic states, 2 runs (90 to 123 atoms): 187 to 330 s each on 16 vCPUs (AMD EPYC).", "optB88-vdW single point on a slab, with a search for lower electronic states, 2 runs (90 to 123 atoms): 97 to 125 s each on 16 vCPUs (AMD EPYC, Intel Xeon).", "RPBE single point on a slab, with a search for lower electronic states, 2 runs (90 to 123 atoms): 66 to 82 s each on 16 vCPUs (AMD EPYC).", "rev-vdW-DF2 force constants of an adsorbate by finite differences in the DFT code, 6 runs (123 atoms): 1,145 to 1,930 s each on 16 vCPUs (AMD EPYC, Intel Xeon)."]}